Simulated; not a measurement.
{"formula": "Sr2Pd3Al4Ge", "space_group": "P-4m2", "property": "electric field gradients and quadrupole couplings", "method": {"name": "r²SCAN", "program": "our DFT code", "known_error": "In our tests on 74 crystals, 83 quadrupole couplings of various elements lay typically 10% from the measured ones, and within 25% four times in five, though small ones can be far off."}, "notes": ["The gradients are for atoms at rest. Vzz is the tensor's principal value of largest size. A coupling is the size of eQVzz/h, for the isotope's tabulated quadrupole moment Q (Stone, IAEA, INDC(NDS)-0833, 2021). A site's number counts its element's sites in the structure's order."], "caution": "Some of these results are doubtful; see the notes after them.", "values": {"sites": {"Sr": {"Vzz_1e21_V_per_m2": -2.61, "asymmetry": 0.95, "isotope": "87Sr", "quadrupole_coupling_size_MHz": 19.3, "highest_NQR_line_MHz": 2.97}, "Pd1": {"Vzz_1e21_V_per_m2": null}, "Pd2": {"Vzz_1e21_V_per_m2": -2.83, "asymmetry": 0.07, "isotope": "105Pd", "quadrupole_coupling_size_MHz": 45.2, "highest_NQR_line_MHz": 13.5}, "Al1": {"Vzz_1e21_V_per_m2": 0.44, "asymmetry": 0.0, "Vzz_axis": "along c", "isotope": "27Al", "quadrupole_coupling_size_MHz": 1.57, "highest_NQR_line_MHz": 0.47}, "Al2": {"Vzz_1e21_V_per_m2": 0.59, "asymmetry": 0.0, "Vzz_axis": "along c", "isotope": "27Al", "quadrupole_coupling_size_MHz": 2.11, "highest_NQR_line_MHz": 0.632}, "Al3": {"Vzz_1e21_V_per_m2": -1.02, "asymmetry": 0.94, "Vzz_axis": "along c (towards a neighbouring Pd)", "isotope": "27Al", "quadrupole_coupling_size_MHz": 3.62, "highest_NQR_line_MHz": 0.967}, "Ge": {"Vzz_1e21_V_per_m2": -11.9, "asymmetry": 0.0, "isotope": "73Ge", "quadrupole_coupling_size_MHz": 56.3, "highest_NQR_line_MHz": 9.38}}}, "structure": {"cell": {"a": 4.41, "c": 10.416}, "sites": [["Sr", "2g", 0, 0.5, 0.2455], ["Pd", "1a", 0, 0, 0], ["Pd", "2g", 0, 0.5, 0.6231], ["Al", "1c", 0.5, 0.5, 0.5], ["Al", "1d", 0, 0, 0.5], ["Al", "2g", 0, 0.5, 0.8669], ["Ge", "1b", 0.5, 0.5, 0]], "relaxed_in": "r²SCAN", "starting_structure": "a calculated one from the Alexandria database"}, "ground_state": {"method": "r²SCAN", "program": "our DFT code", "energy_above_hull_meV_per_atom": 114, "magnetic_order": "none"}, "notes_on_the_results": {"notes": ["In 10²¹ V/m², Vzz comes out as +0.95 (asymmetry 0.00) at Pd1. That isn't given as a value, since it changes much with the k-points.", "At Al2, a coarser mesh of k-points changes the gradient by 6%.", "At Al3, a coarser mesh of k-points changes the gradient by 6%.", "By Löwdin's projections, Al1's p orbital along the axis of Vzz holds 0.71 electrons, and the two across it 0.70 each on average; Al2's p orbital along the axis of Vzz holds 0.69 electrons, and the two across it 0.70 each on average; Al3's p orbital along the axis of Vzz holds 0.73 electrons, and the two across it 0.69 each on average. These counts move charge from anions to cations, so they compare only between sites with like neighbours, and to about 0.03 electron. In our tests an imbalance of under 0.2 electron followed the gradient poorly.", "The gradient at Pd2 is what is left of large parts that cancel. In our repeats of gradients over 0.3 × 10²¹ V/m² that passed our other checks, our DFT code's and VASP's sizes differed by over a quarter at 3 of 36 sites of Pd and 12 of 55 of Pt.", "At Sr, Pd2 and Ge, a coarser mesh of k-points may change the gradient by up to a quarter, or by 0.04 × 10²¹ V/m² where it is small.", "Where the asymmetry is near 1, Vzz's sign and axis say little."]}, "run_times": {"this_property": ["Our DFT code, r²SCAN single point with electric field gradients, 2 runs (10 atoms): 17 s (1,960 k-points) and 17 s (968 k-points) on 16 vCPUs.", "Our DFT code, r²SCAN single point (10 atoms, 432 k-points): 39 s on 4 vCPUs (Intel Xeon).", "Together these used 12 vCPU-minutes."]}}